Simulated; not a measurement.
{"formula": "HfB2O5", "space_group": "P2_1/c", "property": "a first look at the mean thermal expansion and, from orthorhombic up, each axis's", "method": {"name": "quasi-harmonic phonons in a learned potential, starting from the crystal as relaxed in r²SCAN", "program": "the learned potential PET-OMAD", "settings": {"potential": "PET-OMAD"}, "run_in": "PET-OMAD", "by_quantity": ["bulk modulus: PET-OMAD, Reuss's bound at 300 K, on a structure that the potential relaxed and DFT didn't", "Grüneisen parameter: PET-OMAD, quasi-harmonic to first order, on a structure that the potential relaxed and DFT didn't, at 300 K", "heat capacity: PET-OMAD, quasi-harmonic to first order, at constant pressure, on a structure that the potential relaxed and DFT didn't, at 300 K", "linear thermal expansion: PET-OMAD, quasi-harmonic to first order, on a structure that the potential relaxed and DFT didn't, at 300 K; a mean over directions", "mean linear thermal expansion: PET-OMAD, quasi-harmonic to first order, on a structure that the potential relaxed and DFT didn't; a mean over directions"], "in_general": "The potential, not DFT, relaxes the crystal, whose phonons are calculated with it pulled and pushed. Grüneisen's relation gives the expansion, at the volume of 0 K. A potential's phonons can change erratically with strain. Which axis expands most is often wrong. The potential gives the forces and stresses. Our own scripts relax the crystal and take its compliance and force constants by finite differences, phonopy interpolates those, and the scripts sum over the modes.", "caveats": ["This first-order formula was chosen here over the full quasi-harmonic one because it matched measured expansions better, and this crystal may have been among those compared."]}, "structure": {"cell": {"a": 4.384, "b": 6.906, "c": 8.97, "beta": 90.72}, "sites": [["Hf", "4e", 0.0012, 0.1123, 0.1707], ["B", "4e", 0.4643, 0.0869, 0.6664], ["B", "4e", 0.4727, 0.7293, 0.5764], ["O", "4e", 0.2132, 0.5903, 0.8206], ["O", "4e", 0.2315, 0.5971, 0.532], ["O", "4e", 0.3051, 0.1551, 0.8082], ["O", "4e", 0.3294, 0.6047, 0.1503], ["O", "4e", 0.3471, 0.2217, 0.5547]], "relaxed_in": "r²SCAN", "starting_structure": "a calculated one from the Materials Project"}, "values": {"mean_linear_thermal_expansion_at_300_K_by_a_learned_potential_in_10⁻⁶/K": 5.2, "mean_linear_thermal_expansion_from_300_to_1000_K_by_a_learned_potential_in_10⁻⁶/K": 7.1, "mean_Grüneisen_parameter_at_300_K_by_a_learned_potential": 1.21, "thermal_pressure_coefficient_at_300_K_by_a_learned_potential_in_MPa/K": 3.34, "Reuss_bulk_modulus_at_300_K_by_a_learned_potential_in_GPa": "213.7 (and 225.7 at 0 K without vibrations)", "heat_capacity_at_constant_pressure_at_300_K_by_a_learned_potential_in_J/(K·mol_of_atoms)": 14.2, "thermal_expansion_along_a_at_300_K_by_a_learned_potential_in_10⁻⁶/K": null, "thermal_expansion_along_b_at_300_K_by_a_learned_potential_in_10⁻⁶/K": null, "thermal_expansion_along_c_at_300_K_by_a_learned_potential_in_10⁻⁶/K": null}, "notes_on_the_results": {"notes": ["Thermal expansion, quasi-harmonic to first order, in the learned potential PET-OMAD, which learned PBEsol. The potential itself relaxed the crystal, to 8.41 Å³ per atom, and every value here is for that structure, which DFT didn't relax. The phonons are on a dense mesh, with the crystal pulled and pushed a little. This tool gives the axes only where the symmetry is clearly orthorhombic or higher. It leaves out electrons, spins, defects, melting and other changes of phase, and any anharmonicity beyond the modes' shift with strain.", "At 300 K the mean linear coefficient is 5.2 × 10⁻⁶/K. The mean coefficient is 1.9 at 100 K, 3.8 at 200 K, 6.1 at 400 K, 6.7 at 500 K, 7.5 at 700 K, 7.9 at 1000 K and 8.1 at 1300 K, and averages 7.1 from 300 to 1000 K. The modes and the stiffness are kept as at 0 K, so a real crystal's coefficient usually rises further when hot.", "At 300 K the coefficient is the mean Grüneisen parameter, 1.21, times the heat capacity, 2.75 J/(K cm³), over three times the bulk modulus, 216.1 GPa by Reuss's bound, all at the volume that zero-point motion gives at 0 K. The first two multiply to the thermal pressure coefficient, by which the pressure rises at fixed volume: 3.34 MPa/K.", "The lowest third of the modes, at 239 cm⁻¹ on average and with 56% of their kinetic energy on O, have a Grüneisen parameter of 1.46, and add 3.3 × 10⁻⁶/K to the mean coefficient. For the middle third (555 cm⁻¹, 86% on O) those are 0.88 and 1.3, and for the highest (947 cm⁻¹, 54% on B) 1.08 and 0.6.", "Zero-point motion changes the static crystal's volume by +0.96%, and warming to 300 K by a further +0.24%. That takes the bulk modulus from the static crystal's 225.7 GPa to 213.7. The heat capacity at 300 K is 14.1 J/(K·mol of atoms) at constant volume, and 14.2 at constant pressure."]}, "run_times": {"this_calculation": ["The learned potential PET-OMAD, relaxation (32 atoms): 20 s on 4 vCPUs (AMD EPYC).", "The learned potential PET-OMAD, relaxation, and quasi-harmonic phonons in supercells (32-atom unit cell): 91 s on 16 vCPUs (AMD EPYC).", "Together these used 26 vCPU-minutes."]}}